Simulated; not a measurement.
{"reaction": "[Li(OH)]2 → 2 Li(OH)", "what": "Splitting the dimer of hydroxolithium, in the gas", "ligands": {"OH": "hydroxo"}, "about": "Each species is calculated as one uncharged molecule in vacuum, in its lowest form found, whatever its form in a real solid, liquid or vapour. Molecules are chosen to fill series, and some have never been made.", "series": ["Splitting the dimer of M(OH), in the gas", "Splitting the dimer of LiZ, in the gas"], "method": {"program": "The DFT code, in Gaussian basis sets, with all electrons and scalar relativity (X2C).", "structures": "Shapes, conformers and spins were searched with the learned potential OrbMol-v2. The lowest few of each spin were then relaxed in PBE0-D3(BJ), which also gave the harmonic vibrations. That used x2c-TZVPPall on C and H, and the energies' basis on other atoms.", "energies": "Single points on those structures, each with a search for lower electronic states, in x2c-TZVPPall (quadruple zeta from K on) with added diffuse functions, and with no counterpoise correction. Open shells are unrestricted, and so is a singlet where that lowers it. Each species has the spin that is lowest in ωB97M-V, which is the main method. ωB97M(2) is a double hybrid.", "CCSD(T)": "On restricted Hartree–Fock orbitals, in x2c-TZVPPall, plus MP2's change on going to x2c-QZVPPall with added diffuse functions. Hf to Hg instead have cc-pwCVTZ-PP and cc-pwCVQZ-PP, with core potentials. The valence is correlated, with any shells just under it, and the rest is frozen. It isn't extrapolated to a complete basis.", "thermal_terms": "An ideal gas at 1 bar, of rigid rotors with PBE0-D3(BJ)'s unscaled harmonic vibrations. The entropy of modes under about 100 cm⁻¹ is damped by Grimme's formula. Only one conformer counts, so entropies and free energies of floppy molecules are rough. All the methods share these terms, and the spin–orbit shift.", "charges_and_bond_orders": "Intrinsic charges and spin populations come from the DFT code's own form of intrinsic atomic orbitals, and bond orders are Wiberg–Mayer indices in similar orbitals.", "spin_orbit_coupling": "Only degenerate radicals' first-order lowering is counted, from their PBE0 orbitals, or for a free atom from the DFT code's built-in PBE atom."}, "check_against_measurements": "This reaction counts as unchecked, as the check had too few cases like it. On 20 measured enthalpies of splitting dimers (halides of Li, Na, K, Al, Ga, In, Sn and Fe, and Al2Me6), ωB97M-V is off by a mean of 5 kJ/mol (3.1%), and passes the marks that were set beforehand.", "check_of_the_search": "Of 139 random reactions that were searched again, with 2.5 times the effort and other random starts, 0 of 263 species and 2 of 32 saddles came out over 4 kJ/mol lower. The largest fall in a barrier was 41 kJ/mol (13%). The reaction enthalpies moved by a mean of 0.1 kJ/mol (0.04%). That leaves out 1 whose repeat hadn't ended.", "products_less_reactants": {"enthalpy_at_298_K_kJ_per_mol": {"ωB97M-V": 254.2, "PBE0-D3(BJ)": 257.4, "r²SCAN-D4": 256.4, "ωB97M(2)": 255.4, "CCSD(T)": 258.0}, "agreement": "The 5 values agree on its sign. They span 4 kJ/mol, or 1% of ωB97M-V's.", "its_parts_kJ_per_mol": {"ωB97M-V electronic energy": 258.6, "spin–orbit shift": 0.0, "PBE0-D3(BJ) zero-point energy": -9.1, "heating to 298 K": 4.7}, "PBE0-D3(BJ)_entropy_at_298_K_J_per_mol_K": 143, "ωB97M-V_Gibbs_energy_at_1_bar_kJ_per_mol": {"298 K": 212, "500 K": 183, "700 K": 155}, "D3(BJ)_dispersion's_part_of_PBE0's_value_kJ_per_mol": 4.2}, "ceilings_on_the_rate": {"method": "A rough ceiling, as no path was searched: the equilibrium constant, times the rate at which the two products would rejoin if every collision of hard spheres 5 Å across did so, and at most kT/h. A barrier to rejoining, a change of spin or the need to line up makes the real rate lower, perhaps by powers of ten. It's the forward rate alone, in the high-pressure limit, so a small molecule at a reactor's pressure can be far slower, and a surface far faster. The rates aren't checked against measurements, and an error of 10 kJ/mol changes one 8-fold at 300 °C. The methods share their entropies, whose error can be tenfold too, and isn't in the spread.", "200 °C": {"log10_of_the_rate_per_s": {"ωB97M-V": -10.9, "PBE0-D3(BJ)": -11.2, "r²SCAN-D4": -11.1, "ωB97M(2)": -11.0, "CCSD(T)": -11.3}, "spread_across_methods_in_powers_of_ten": 0.4, "in_ωB97M-V": {"set_by": "the products' parting", "ΔH_kJ_per_mol": 254, "log10_of_the_prefactor_of_exp(−ΔH/RT)_per_s": 17.2}}, "300 °C": {"log10_of_the_rate_per_s": {"ωB97M-V": -6.0, "PBE0-D3(BJ)": -6.3, "r²SCAN-D4": -6.2, "ωB97M(2)": -6.1, "CCSD(T)": -6.4}, "spread_across_methods_in_powers_of_ten": 0.3, "in_ωB97M-V": {"set_by": "the products' parting", "ΔH_kJ_per_mol": 253, "log10_of_the_prefactor_of_exp(−ΔH/RT)_per_s": 17.1}}, "400 °C": {"log10_of_the_rate_per_s": {"ωB97M-V": -2.6, "PBE0-D3(BJ)": -2.9, "r²SCAN-D4": -2.8, "ωB97M(2)": -2.7, "CCSD(T)": -2.9}, "spread_across_methods_in_powers_of_ten": 0.3, "in_ωB97M-V": {"set_by": "the products' parting", "ΔH_kJ_per_mol": 253, "log10_of_the_prefactor_of_exp(−ΔH/RT)_per_s": 17.0}}}, "species": [{"species": "[Li(OH)]2", "name": "hydroxolithium dimer", "formula": "H2Li2O2", "spin": "singlet", "starts_relaxed": {"by the learned potential": 40, "by DFT, until clearly higher": 3}, "in_PBE0-D3(BJ)": {"bonds_to_the_centre": [{"ligand": "OH", "count": 2, "binds": "bridging", "distances_Å": {"Li–O": [1.766, 1.767]}, "sum_of_those_bonds'_orders": 0.33, "ligand's_intrinsic_charge_e": -0.88}], "angles_degrees": {"O–Li–O": [101]}, "distance_between_the_centres_Å": 2.243, "bond_order_between_the_centres": 0.0, "centre's_charge_e": {"intrinsic": 0.88, "Bader": 0.9}, "dipole_moment_D": 0.01, "highest_filled_level_eV": -6.75, "orbital_gap_eV": 6.34, "zero_point_energy_kJ_per_mol": 76.9, "entropy_at_298_K_J_per_mol_K": 279, "strongest_harmonic_infrared_bands_[cm⁻¹,km/mol]": [[264, 230], [312, 130], [528, 259], [566, 220], [724, 316]], "atoms_Å": "Li 0.000 0.000 0.000; O 1.296 0.351 -1.148; H 2.191 0.100 -1.341; Li 0.014 1.408 -1.746; O -1.283 1.057 -0.598; H -2.181 1.300 -0.406"}}, {"species": "Li(OH)", "name": "hydroxolithium", "formula": "HLiO", "spin": "singlet", "starts_relaxed": {"by the learned potential": 8, "by DFT, until clearly higher": 3}, "in_PBE0-D3(BJ)": {"bonds_to_the_centre": [{"ligand": "OH", "count": 1, "distances_Å": {"Li–O": 1.579}, "bond_order": 0.28, "relaxed_force_constant_N_per_m": 267, "ligand's_intrinsic_charge_e": -0.94}], "centre's_charge_e": {"intrinsic": 0.94, "Bader": 0.91}, "dipole_moment_D": 4.5, "highest_filled_level_eV": -6.29, "orbital_gap_eV": 5.39, "zero_point_energy_kJ_per_mol": 33.9, "entropy_at_298_K_J_per_mol_K": 211, "strongest_harmonic_infrared_bands_[cm⁻¹,km/mol]": [[326, 271], [958, 176], [4064, 37]], "atoms_Å": "Li 0.000 0.000 0.000; O -0.217 1.065 -1.145; H -0.348 1.704 -1.832"}}], "notes_on_the_results": {"remarks": ["The dimer is bridged by 2 OH."]}, "run_times": ["search over shapes, conformers and spins, with the learned potential OrbMol-v2, 2 runs (3 to 6 atoms): 13 to 39 s each on 4 vCPUs (AMD EPYC).", "PBE0-D3(BJ) relaxations and vibrations, in the DFT code, 2 runs (3 to 6 atoms): 29 to 62 s each on 4 vCPUs (AMD EPYC).", "single points in four functionals, with PBE0's charges and bond orders, in the DFT code, 2 runs (3 to 6 atoms): 19 to 29 s each on 4 vCPUs (AMD EPYC).", "CCSD(T) in a triple-zeta basis, and MP2 in a quadruple-zeta one, in the DFT code (6 atoms): 9 s on 8 vCPUs (AMD EPYC).", "CCSD(T) in a triple-zeta basis, and MP2 in a quadruple-zeta one, in the DFT code (3 atoms): 8 s on 4 vCPUs (AMD EPYC)."]}